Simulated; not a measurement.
{"property": "migration barrier of a dopant or an impurity", "host": "TiO2", "host_structure": "anatase", "guest": "Mo", "defect": "interstitial Mo", "charge": 4, "unpaired_electrons": 0, "choice_of_charge": "A rough first look in r²SCAN tried the charges +6, +5, +4, +3 and +2. This one was taken as the lowest of those over part of the gap. It needn't be the stable one at a given Fermi level.", "definition": "The highest point of the lowest path that was found on which the guest can travel without end in at least one direction, counted from the defect's lowest form (a form is a relaxed local minimum), at a fixed charge and spin. As for diffusion in equilibrium, the path needn't pass through that form, though a guest that starts there has to get out of it first. The guest may take a host atom's site while that atom stays beside it (within 3.3 Å for the lowest form, unless the path has a lower one, and about 4.7 Å on the way, or 0.3 Å more in the larger cell). It leaves out the energy to form the defect, and any trapping at others.", "method": "Plane-wave PAW DFT in our DFT code, on the host's r²SCAN lattice, with the supercell fixed and all atoms free. Forms were relaxed from many starts and joined by climbing-image elastic bands, in r²SCAN at 420 eV, in 96 sites with one mean-value k-point. The search then went on from its low forms and hops in 216 sites with one mean-value k-point. In all it took 229 relaxations and 181 bands in r²SCAN. r²SCAN's barrier is from single points on the deciding structures, at 520 eV with 2×2×2 k-points. HSE06's adds to each of those the change from r²SCAN to HSE06 in the 96-site cell, where both relaxed the forms and the bands. HSE06 had no search of its own. The barrier has no spin polarisation. Single points at 420 eV, with the searches' k-points, then tested the lowest form and the highest saddle against r²SCAN's triplet and, if that lay under 2.5 eV above, against a start with opposite spins. Warnings about magnetism can come from those. A charged cell has a uniform background, and no correction, which would nearly cancel in a barrier. There is no zero-point, thermal, spin–orbit or added dispersion term.", "known_errors": "Against measured barriers of interstitials, r²SCAN missed 13 in covalent semiconductors, mostly silicon, by 0.11 eV on average (at worst 0.75 too low); 5 of H, Li and He in TiO₂, SnO₂ and In₂O₃ by 0.42 eV on average (at worst 1.15 too low); and 10 loosely measured ones, most in nitrides, by 0.43 eV on average (at worst 1.15 too low). HSE06 did about as well. None was of a halogen or in HfO₂, ZrO₂ or Al₂O₃, and a measured barrier can include trapping or be along a harder direction. The search can miss a lower form or path. A second one, with other random starts and twice the effort, moved 3 of 97 barriers by over 0.1 eV. VASP, on the same structures, came within 0.02 eV of 18 r²SCAN barriers of closed-shell defects in hosts with a gap, on average, and 0.11 at worst.", "doubts": ["Some of these results are doubtful; see the notes after them."], "migration_barrier_eV": {"r2SCAN": 1.78, "HSE06": 1.81}, "r2SCAN_barrier_is_for_travel": "in all three dimensions", "directions": {"about": "These are r²SCAN's as relaxed, and those by extent count from form A. Directions and planes are in the conventional cell, and stand for their equivalents, which together may span more dimensions than one path does. All but the lowest had a lighter search, and so are upper bounds.", "r2SCAN_barriers_by_extent_of_travel_eV": {"in all three dimensions": 1.78}, "if_it_never_rests_on_a_host_site": {"r2SCAN_barrier_eV": 1.06, "from_a_form_whose_r2SCAN_energy_is_eV": 0.72, "which_is": "Mo between the sites. Nearest to the guest are 6 O at 1.90 to 2.03 Å."}}, "path": {"about": "Structures and energies here are r²SCAN's as relaxed, before the final single points, and energies count from form A. A letter stands for all of a form's copies by symmetry, and a hop may be taken either way. Up to five of the lowest forms are listed, with those on the path. Other atoms than those named may lie well off their sites.", "forms": {"A": {"r2SCAN_energy_eV": 0.0, "is": "Mo on a site of Ti, with a displaced Ti atom 2.6 Å from it. Nearest to the guest are 5 O at 1.88 to 2.01 Å and 1 O at 2.21 Å."}, "B": {"r2SCAN_energy_eV": 0.44, "is": "Mo on a site of Ti, with a displaced Ti atom 2.7 Å from it. Nearest to the guest are 6 O at 1.89 to 2.07 Å."}, "C": {"r2SCAN_energy_eV": 0.48, "is": "Mo on a site of Ti, with a displaced Ti atom 2.7 Å from it. Nearest to the guest are 6 O at 1.90 to 2.07 Å."}, "D": {"r2SCAN_energy_eV": 0.72, "is": "Mo between the sites. Nearest to the guest are 6 O at 1.90 to 2.03 Å."}, "E": {"r2SCAN_energy_eV": 0.77, "is": "Mo between the sites. Nearest to the guest are 5 O at 1.83 to 2.02 Å."}, "F": {"r2SCAN_energy_eV": 0.8, "is": "Mo between the sites. Nearest to the guest are 7 O at 1.91 to 2.23 Å."}}, "hops": [{"hop": 1, "between": ["E", "D"], "largest_moves": "O by 0.8 Å and Mo by 0.6 Å", "r2SCAN_energies_along_it_eV": [0.77, 1.22, 1.04, 1.06, 0.72]}, {"hop": 2, "between": ["E", "F"], "largest_moves": "Mo by 1.7 Å", "r2SCAN_energies_along_it_eV": [0.77, 0.95, 0.95, 1.25, 1.69, 1.78, 1.61, 0.8], "is_the_highest": true}, {"hop": 3, "between": ["E", "F"], "largest_moves": "Mo by 0.5 Å, O by 0.5 Å, O by 0.5 Å and O by 0.4 Å", "r2SCAN_energies_along_it_eV": [0.77, 0.84, 0.94, 0.86, 0.8]}], "a_sequence_of_hops_that_repeats": [1, 2, 3, 1], "at_the_highest_saddle": "Nearest to the guest are 6 O at 1.77 to 2.16 Å.", "r2SCAN_top_of_the_lowest_path_found_that_passes_through_A_as_relaxed_eV": 3.07}, "other_spins_with_energies_over_this_lowest_form": [{"unpaired_electrons": 2, "lowest_form_eV": {"r2SCAN": 0.11, "HSE06": 0.0}, "top_of_its_path_eV": {"r2SCAN": 1.45, "HSE06": 1.45}}], "r2SCAN_as_relaxed_by_sites_in_the_supercell_eV": {"96": 1.71, "216": 1.78, "96, for the larger cell's form and saddle": 1.72}, "structures": {"about": "The cells are the host's r²SCAN ones. The atoms are those within 4.5 Å of the guest, in Å from it, as r²SCAN relaxed them. The saddle needn't lie beside the lowest form.", "space_group": "I4_1/amd (141)", "conventional_cell_ang": [[3.778, 0.0, 0.0], [0.0, 3.778, 0.0], [0.0, 0.0, 9.583]], "supercell_ang": [[0.0, 11.334, -9.583], [-11.334, 0.0, -9.583], [-11.334, 0.0, 9.583]], "lowest_form": ["Mo 0.00 0.00 0.00", "O -0.03 1.82 0.47", "O -0.03 -1.83 0.48", "O -0.09 -0.01 -1.92", "O 1.92 -0.01 -0.39", "O -2.01 0.00 -0.12", "O 0.09 0.00 2.21", "Ti -1.82 -0.01 1.83", "Ti 1.96 -0.01 -2.39", "Ti -1.99 0.00 -2.47", "Ti 0.16 2.02 2.54", "Ti 0.16 -2.03 2.54", "O -1.90 1.67 2.70", "O -1.90 -1.68 2.70", "Ti 3.80 -0.01 0.07", "O 1.82 1.88 -2.76", "O 1.82 -1.89 -2.76", "Ti -0.04 3.85 0.02", "Ti -0.04 -3.85 0.02", "O -1.93 1.89 -2.75", "O -1.93 -1.90 -2.75", "O 1.94 1.94 2.85", "O 1.94 -1.94 2.85", "Ti -4.00 0.00 -0.02", "O 1.85 3.73 -0.35", "O 1.85 -3.74 -0.35", "O -1.93 3.72 -0.35", "O -1.93 -3.73 -0.35", "O 3.78 1.88 0.46", "O 3.78 -1.89 0.46", "O 3.77 0.00 -1.98", "O -0.04 3.79 -1.93", "O -0.04 -3.80 -1.93", "O -3.82 0.00 -1.93", "O 3.78 0.00 2.03", "O -0.04 3.79 2.02", "O -0.04 -3.80 2.03", "O -3.80 0.00 2.05", "O -3.91 1.89 0.46", "O -3.91 -1.90 0.46"], "highest_saddle": ["Mo 0.00 0.00 0.00", "O -1.11 -0.97 0.98", "O 0.12 -0.91 -1.74", "O 0.14 1.35 1.44", "O -1.68 0.86 -0.82", "O 1.74 -0.85 0.77", "O 1.76 0.93 -0.82", "Ti -1.87 1.33 1.22", "Ti -1.94 -0.97 -1.60", "Ti 2.20 1.13 1.22", "Ti 2.17 -0.97 -1.43", "O 0.11 2.85 -1.69", "O -1.82 -2.70 -0.84", "O 0.17 -3.02 1.53", "O 2.07 -2.74 -0.89", "Ti -1.74 -2.95 1.14", "O -1.90 3.02 0.64", "Ti 2.04 -2.83 1.12", "O 2.20 2.92 0.67", "O -1.74 1.09 3.11", "Ti 0.14 1.04 3.59", "Ti -1.78 3.05 -1.37", "Ti 2.02 2.95 -1.31", "O 2.04 1.04 3.10", "Ti 0.17 -0.89 -3.84", "O 0.13 -0.87 3.85", "O -1.79 -0.94 -3.42", "O 2.05 -0.91 -3.32", "O -3.65 0.91 1.49", "O -3.73 -0.84 -1.78", "O 0.12 1.00 -4.11", "O 3.97 0.93 1.48", "O 3.95 -0.79 -1.71", "Ti 0.16 -2.79 3.49"]}, "notes_on_the_results": {"doubts": ["If the spin changes on the way, to 2 unpaired electrons, the barrier in r²SCAN could be as low as 1.45 eV. The crossing between the spins wasn't calculated.", "If the spin changes on the way, to 2 unpaired electrons, the barrier in HSE06 could be as low as 1.45 eV. The crossing between the spins wasn't calculated."]}, "warnings_in_any_run_including_those_set_aside": {"cutoff_below_recommended": "The cutoff of 420 eV is below the recommended 500 eV.", "changed_orbitals": "An atom's p, d or f electrons moved to other orbitals or atoms between two SCF runs.", "neb_electronic_states": "The barrier may be based on energies from two different electronic states.", "neb_end_point": "The last end point is at least 0.058 eV higher than another geometry on the same side of the energy maximum, so the barrier from this end point is underestimated.", "changed_spin": "The magnetic moment of an atom or the cell changed by 0.3 Bohr magnetons between two SCF runs.", "barrier_in_doubt": "The path is highest at an end point, so it has no barrier, to the accuracy of force_tolerance.", "lost_moment": "An atom or the cell lost its initial magnetic moment."}, "run_times": ["a first look at one charge, with several r²SCAN relaxations side by side, in our DFT code (97 atoms): 479 s on 16 vCPUs (AMD EPYC).", "a stretch of the search, which is many r²SCAN relaxations and elastic bands, in our DFT code, 13 runs (97 to 217 atoms): 2,321 to 7,368 s each on 16 vCPUs (AMD EPYC).", "r²SCAN single point, in our DFT code, 6 runs (97 atoms): 13 to 27 s each on 16 vCPUs (AMD EPYC).", "r²SCAN single point, at the higher cutoff and on the finer mesh, in our DFT code, 5 runs (217 atoms): 232 to 500 s each on 16 vCPUs (AMD EPYC).", "relaxations in r²SCAN and then in HSE06, in our DFT code, 2 runs (97 atoms): 132 to 311 s each on 16 vCPUs (AMD EPYC).", "elastic bands in r²SCAN and then in HSE06, with their ends' relaxations, in our DFT code, 3 runs (97 atoms): 1,459 to 2,196 s each on 16 vCPUs (AMD EPYC).", "HSE06 single point, in our DFT code, 2 runs (97 atoms): 88 to 192 s each on 16 vCPUs (AMD EPYC).", "r²SCAN single points that test a closed shell against spin-polarised states, in our DFT code (217 atoms): 786 s on 16 vCPUs (AMD EPYC).", "r²SCAN and HSE06 single points that test a closed shell against spin-polarised states, in our DFT code, 2 runs (97 atoms): 533 to 656 s each on 16 vCPUs (AMD EPYC).", "elastic bands in r²SCAN and then in HSE06, with their ends' relaxations, in our DFT code (97 atoms): 2,813 s on 32 vCPUs (AMD EPYC)."]}